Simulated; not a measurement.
{"series": "Guests making the same hops into vacancies of amorphous Ta₃₉Al₁₄N₄₇, in which only the guest changes", "guest": "Ga", "host": "amorphous Ta₃₉Al₁₄N₄₇", "what": "One Ga atom on a site of Ta, hopping into a vacancy of that site's element beside it. A real glass needn't diffuse by vacancies, which can close up, above all when it's warm.", "method": "Plane-wave PAW DFT in our DFT code, in neutral cells at the host's own lattice, with a Gaussian smearing of 0.1 eV and no vibrational terms. r²SCAN relaxed the atoms to about 0.025 eV/Å, and ran climbing-image elastic bands to 0.06, at the one k-point (¼, ¼, ¼) and without the program's default test that a top has only one unstable direction. Its energies are single points with a search for lower electronic states, on a shifted 2×2×2 mesh, with a smooth cutoff centred on 510 eV, and are extrapolated to no smearing. PBEsol and RPBE have the same structures, scaled to the host's volume in that functional, with no relaxation or search of their own, so a very low barrier can come out negative. They start from r²SCAN's state, or for a foreign guest from V to Ni afresh, with a moment on it.", "search": "The learned potential PET-MAD-S 1.6 tried 24 random vacancies, each with up to three of its nearest like atoms. 22 stayed open at both ends of a hop with a barrier, and each took its easiest such hop. r²SCAN ran 12 of them for the host's own atom, and these are among those that it confirmed. So they aren't a fair sample of all its sites, and probably favour that atom over a guest. A guest starts from that atom's band. The potential also relaxed three bowed paths for it, and r²SCAN ran the lowest that went another way, if that was about as low. Other neighbours' hops, and the vacancy's way back round the guest, weren't tried.", "definitions": "The substitution energy is that of exchanging a host atom for the guest, with both elements as reservoirs. It and the binding count from any lower state to which the host relaxed once its atom was put back (host_settled_by_eV). A vacancy's formation energy is against its own element too. The binding is positive where the guest makes the vacancy cheaper to form. The barrier is the path's top over its start. The activation over the host's own atom is the guest's barrier, less that atom's on the same hop and less the binding. An element's reference is its crystal, relaxed in each functional: orthorhombic (α) Ga; body-centred cubic Ta. A rate is (kT/h) exp(−barrier/kT), with that prefactor assumed, for a guest that is already at the start. It ignores the hop back, and so is no rate of diffusion. Neighbours lie within 0.45 Å of the sum of the two covalent radii. Charges and volumes are Bader's, and are null where the program warned of unstable basins at or beside the guest, and for Be, whose charges proved erratic. Moments are Hirshfeld's, and in a host that is otherwise no magnet a small one on the cell alone may be an artefact. atoms_near lists those within 3.6 Å of the guest, by their x, y and z from it in Å. band is at the one k-point, and gives each image's distance of the guest from its start in Å, and its energy in eV. Of the other bands, an unfinished one was usually stopped as too high, so its top is no saddle, and one to no well ends under 0.05 eV below its top. band's_warnings are the program's own codes. estimated_change_at_a_relaxed_volume_eV comes from the pressures and the bulk modulus, and isn't included in any value.", "lab_check": "This sort of host hasn't been checked. In metallic glasses, changes between guests in the main method's mean activation over the host's own atom missed those in measured activation energies of diffusion by 105% of their size.", "known_errors": "Sites differ, and one guest's barriers in one host scatter by a median 60% of their mean. A missed path leaves a barrier too high. Twice as many bowed paths from another seed moved 48 barriers by a mean of 0.000 eV (0.0% of their mean size). Going from the one k-point to the mesh moved 1309 barriers of voids and vacancies by a mean of 0.05 eV (5% of their mean size), and a 3×3×3 mesh then moved 16 voids' barriers by a mean of 0.02 eV (1% of their mean size). VASP's r²SCAN, on the same structures, differed from 23 barriers by a mean of 0.005 eV (0.5% of their mean size). The test of a top's order left 13 voids' barriers unchanged, 12 of them in metallic glasses. Three more, in trial cells of nitrides, gave no comparison, as the repeat found a lower start. No larger cell was tried.", "the_host": {"cells": "3 periodic cells with no surface, chosen from four or five for a low energy and no strong Bragg peak, though so small a cell can be partly ordered or demixed. Learned potentials quenched them from the melt (NEP89, under 1 GPa, at about 500 and 600 K/ps; PET-MAD-S 1.6 at about 200 K/ps), with springs to keep hot anions from pairing. The learned PET-MAD-S 1.6 annealed each briefly and kept whichever of 430 or more local disturbances, swaps of unlike atoms among them, lowered it, and r²SCAN relaxed it to about zero stress. Such a glass can still settle further, and a deposited film can be more porous, less pure or crystalline.", "atoms_in_a_cell": {"Al": 16, "N": 52, "Ta": 44}, "in_r²SCAN_without_spin": {"density_g_cm3": 11.05, "one_cell's_rough_bulk_modulus_GPa": 220, "states_at_the_Fermi_level_per_eV_and_atom": 0.23}}, "over_the_hops": {"on_Ta_sites": {"substitution_energy_eV": {"count": 4, "mean": {"r²SCAN": 2.14, "PBEsol": 2.31, "RPBE": 2.04}, "r²SCAN's_range": [1.87, 2.46], "r²SCAN's_standard_error": 0.13, "methods'_agreement_beyond_0.05_eV": {"on_each_member's_sign": {"agree": 4, "disagree": 0}, "on_each_pair's_order": {"agree": 5, "disagree": 1}}}, "activation_over_the_host's_own_atom_eV": {"count": 3, "mean": {"PBEsol": -1.58, "RPBE": -1.39}, "r²SCAN's_range": [-1.77], "r²SCAN's_standard_error": 0.26, "methods'_agreement_beyond_0.05_eV": {"on_each_member's_sign": {"agree": 3, "disagree": 0}, "on_each_pair's_order": {"agree": 3, "disagree": 0}}}}}, "hops": [{"hop": 1, "cell": 1, "between_sites_of": "Ta", "substitution_energy_eV": {"r²SCAN": 1.99, "PBEsol": 2.0, "RPBE": 1.83}, "activation_over_the_host's_own_atom_eV": {"r²SCAN": -1.46, "RPBE": -1.41}, "barrier_of_the_host's_own_atom_eV": {"r²SCAN": 1.95, "PBEsol": 1.96, "RPBE": 1.94}, "vacancy's_formation_energy_with_no_guest_eV": {"r²SCAN": 3.14, "PBEsol": 3.39, "RPBE": 2.72}, "in_r²SCAN": {"with_no_vacancy": {"distance_from_the_site_Å": 0.5, "neighbours": {"N": {"count": 2, "shortest_Å": 2.28, "mean_Å": 2.3}, "Ta": {"count": 10, "shortest_Å": 2.76, "mean_Å": 3.01}}, "charge_e": 0.13, "volume_Å³": 15.4, "moment_μB": 0.0}, "at_the_start": {"neighbours": {"N": {"count": 3, "shortest_Å": 2.18, "mean_Å": 2.24}, "Ta": {"count": 9, "shortest_Å": 2.83, "mean_Å": 3.06}}, "charge_e": 0.54, "volume_Å³": 14.7, "moment_μB": 0.0, "atoms_near": "N 0.65 -0.49 -2.02; N 1.59 -1.50 0.51; N -2.19 0.13 0.64; Ta -1.75 2.02 0.94; Ta 2.85 0.25 0.74; Ta -1.42 -0.34 2.59; Ta 0.74 1.83 2.26; Ta 0.54 2.98 -0.31; Ta -2.64 -1.61 -0.19; Ta -0.47 -2.77 1.39; Ta 2.36 -1.56 -1.42; Al 0.65 1.08 -2.94; N -2.12 -1.28 -2.04; Ta 1.52 -1.15 2.76; N 2.39 2.28 0.70; Ta -0.43 -2.02 -2.71; N 0.45 0.30 3.52"}, "at_the_top": {"neighbours": {"Al": {"count": 1, "shortest_Å": 2.74, "mean_Å": 2.74}, "N": {"count": 2, "shortest_Å": 2.04, "mean_Å": 2.07}, "Ta": {"count": 4, "shortest_Å": 2.7, "mean_Å": 2.92}}, "charge_e": 0.74, "volume_Å³": 14.9, "moment_μB": 0.0}, "moving_most_across_the_top": "the guest", "at_the_end": {"neighbours": {"Al": {"count": 1, "shortest_Å": 2.75, "mean_Å": 2.75}, "N": {"count": 2, "shortest_Å": 1.99, "mean_Å": 2.08}, "Ta": {"count": 6, "shortest_Å": 2.71, "mean_Å": 2.85}}, "charge_e": 0.37, "volume_Å³": 14.2, "moment_μB": 0.0}, "jump_Å": 3.67, "neighbours_left_behind": 11, "other_atoms_that_moved_over_1_Å": [], "band": [[0.0, 0.0], [0.4, 0.07], [0.9, 0.26], [1.5, 0.09], [2.1, -0.06], [2.6, -0.21], [3.2, -0.52], [3.7, -0.84]], "moved_with_spin": false, "rise_in_the_cell's_pressure_from_start_to_top_GPa": 0.19, "estimated_change_at_a_relaxed_volume_eV": {"barrier": 0.0}}}, {"hop": 2, "cell": 1, "between_sites_of": "Ta", "left_the_site": "With no vacancy beside it, the guest slid 1.2 Å off the site.", "no_binding": "The guest's places with and without the vacancy are 1.6 Å apart, so the difference between two sites might count as binding.", "substitution_energy_eV": {"r²SCAN": 1.87, "PBEsol": 2.12, "RPBE": 1.73}, "barrier_of_the_host's_own_atom_eV": {"r²SCAN": 0.77, "PBEsol": 0.67, "RPBE": 0.74}, "vacancy's_formation_energy_with_no_guest_eV": {"r²SCAN": 3.38, "PBEsol": 4.07, "RPBE": 2.87}, "in_r²SCAN": {"with_no_vacancy": {"distance_from_the_site_Å": 1.2, "neighbours": {"Al": {"count": 1, "shortest_Å": 2.56, "mean_Å": 2.56}, "N": {"count": 2, "shortest_Å": 2.08, "mean_Å": 2.1}, "Ta": {"count": 4, "shortest_Å": 2.55, "mean_Å": 2.7}}, "charge_e": -0.07, "volume_Å³": 16.2, "moment_μB": 0.0}, "at_the_start": {"neighbours": {"Al": {"count": 2, "shortest_Å": 2.64, "mean_Å": 2.74}, "N": {"count": 4, "shortest_Å": 1.99, "mean_Å": 2.03}, "Ta": {"count": 4, "shortest_Å": 3.01, "mean_Å": 3.19}}, "charge_e": 1.64, "volume_Å³": 9.8, "moment_μB": 0.0}, "at_the_top": {"neighbours": {"Al": {"count": 1, "shortest_Å": 2.72, "mean_Å": 2.72}, "N": {"count": 5, "shortest_Å": 1.95, "mean_Å": 2.16}, "Ta": {"count": 3, "shortest_Å": 2.99, "mean_Å": 3.06}}, "charge_e": 1.64, "volume_Å³": 9.8, "moment_μB": 0.0, "atoms_near": "N -1.43 0.28 -1.30; N 1.82 0.82 -0.02; N -1.60 -0.71 1.24; N 0.58 -1.44 -1.75; N 1.14 -1.10 1.76; Al -0.21 -0.01 -2.71; N -1.01 2.11 1.54; Ta 1.95 0.89 2.09; Ta -2.78 -1.10 -0.40; Al 2.93 -0.53 -0.56; Ta -0.54 -0.85 3.00; N 0.65 1.56 -2.84; Ta 0.63 -3.14 1.57"}, "moving_most_across_the_top": "the guest", "at_the_end": {"neighbours": {"Al": {"count": 1, "shortest_Å": 2.7, "mean_Å": 2.7}, "N": {"count": 5, "shortest_Å": 1.98, "mean_Å": 2.07}, "Ta": {"count": 4, "shortest_Å": 3.08, "mean_Å": 3.17}}, "charge_e": 1.75, "volume_Å³": 8.6, "moment_μB": 0.0}, "jump_Å": 2.27, "neighbours_left_behind": 7, "other_atoms_that_moved_over_1_Å": [], "band": [[0.0, 0.0], [0.2, 0.04], [0.4, 0.07], [0.7, -0.09], [1.1, -0.52], [1.2, -0.63], [1.4, -0.79], [1.7, -1.11], [2.0, -1.43], [2.2, -1.71], [2.3, -1.84]], "moved_with_spin": false, "rise_in_the_cell's_pressure_from_start_to_top_GPa": -0.17, "estimated_change_at_a_relaxed_volume_eV": {"barrier": 0.0}}}, {"hop": 3, "cell": 2, "between_sites_of": "Ta", "substitution_energy_eV": {"PBEsol": 2.51}, "activation_over_the_host's_own_atom_eV": {"PBEsol": -1.31, "RPBE": -1.01}, "barrier_of_the_host's_own_atom_eV": {"r²SCAN": 1.05, "PBEsol": 1.41, "RPBE": 1.13}, "vacancy's_formation_energy_with_no_guest_eV": {"r²SCAN": 2.57, "PBEsol": 2.83, "RPBE": 1.99}, "in_r²SCAN": {"with_no_vacancy": {"distance_from_the_site_Å": 0.6, "neighbours": {"N": {"count": 4, "shortest_Å": 1.91, "mean_Å": 1.99}, "Ta": {"count": 5, "shortest_Å": 2.84, "mean_Å": 3.09}}, "charge_e": 1.58, "volume_Å³": 10.6, "moment_μB": 0.0}, "at_the_start": {"neighbours": {"N": {"count": 4, "shortest_Å": 1.84, "mean_Å": 1.99}, "Ta": {"count": 3, "shortest_Å": 2.96, "mean_Å": 3.15}}, "charge_e": 1.67, "volume_Å³": 10.1, "moment_μB": 0.0, "atoms_near": "N 0.78 -1.50 0.73; N -0.68 1.01 1.50; N 1.72 0.46 -1.08; N -1.85 0.39 -0.90; N 0.11 2.65 -1.24; Ta 0.12 2.80 0.95; N 0.15 -0.68 -3.07; Ta 2.63 -1.89 0.22; Ta -1.80 -0.51 -2.66; Al 0.14 -3.17 1.07; Ta -1.73 0.34 2.89; Ta 0.96 1.63 -2.83; N 1.82 2.28 1.78; Ta 2.07 -1.08 -2.53; Ta -1.95 2.54 -1.45; Al -3.59 -0.07 -0.25"}, "at_the_top": {"neighbours": {"N": {"count": 3, "shortest_Å": 1.81, "mean_Å": 1.9}, "Ta": {"count": 3, "shortest_Å": 2.92, "mean_Å": 3.15}}, "charge_e": 1.63, "volume_Å³": 10.7, "moment_μB": 0.0}, "moving_most_across_the_top": "the guest", "at_the_end": {"neighbours": {"N": {"count": 4, "shortest_Å": 1.86, "mean_Å": 1.96}, "Ta": {"count": 4, "shortest_Å": 2.9, "mean_Å": 3.09}}, "charge_e": 1.71, "volume_Å³": 9.2, "moment_μB": 0.0}, "neighbours_left_behind": 4, "other_atoms_that_moved_over_1_Å": ["N 1.1"], "band": [[0.0, 0.0], [0.3, 0.07], [0.5, 0.04], [1.0], [1.3, -0.23], [1.6, -0.26], [1.7, -0.4], [2.0, -0.75], [2.2, -1.0], [2.2, -1.06], [2.2, -1.08]], "moved_with_spin": false, "rise_in_the_cell's_pressure_from_start_to_top_GPa": 0.37, "estimated_change_at_a_relaxed_volume_eV": {"barrier": 0.01}}}, {"hop": 4, "cell": 3, "between_sites_of": "Ta", "doubts": ["Some of these results are doubtful; see the notes after them."], "substitution_energy_eV": {"r²SCAN": 2.46, "PBEsol": 2.62, "RPBE": 2.39}, "activation_over_the_host's_own_atom_eV": {"r²SCAN": -1.77, "PBEsol": -2.06, "RPBE": -1.76}, "barrier_of_the_host's_own_atom_eV": {"r²SCAN": 2.09, "PBEsol": 2.01, "RPBE": 1.96}, "vacancy's_formation_energy_with_no_guest_eV": {"r²SCAN": 1.34, "PBEsol": 1.52, "RPBE": 1.1}, "in_r²SCAN": {"with_no_vacancy": {"distance_from_the_site_Å": 0.8, "neighbours": {"Al": {"count": 1, "shortest_Å": 2.74, "mean_Å": 2.74}, "N": {"count": 2, "shortest_Å": 1.92, "mean_Å": 1.97}, "Ta": {"count": 6, "shortest_Å": 2.51, "mean_Å": 2.89}}, "charge_e": 0.5, "volume_Å³": 13.5, "moment_μB": 0.0}, "at_the_start": {"neighbours": {"Al": {"count": 1, "shortest_Å": 2.86, "mean_Å": 2.86}, "N": {"count": 2, "shortest_Å": 1.95, "mean_Å": 2.04}, "Ta": {"count": 6, "shortest_Å": 2.61, "mean_Å": 2.89}}, "charge_e": 0.56, "volume_Å³": 13.7, "moment_μB": 0.0, "atoms_near": "N -1.56 -1.13 0.25; N -0.48 2.00 0.55; Ta 2.09 -0.56 1.47; N 0.46 1.01 -2.45; Ta 1.26 1.84 1.62; N 0.12 -1.80 -2.09; Al -0.97 -1.73 2.06; Ta 2.31 0.93 -1.54; Ta -2.35 1.84 -0.02; Ta 2.16 -1.80 -1.14; Ta -0.73 -2.89 -0.61; N 3.43 -0.29 -0.07; N 2.59 2.49 -0.06"}, "at_the_top": {"neighbours": {"N": {"count": 2, "shortest_Å": 2.02, "mean_Å": 2.05}, "Ta": {"count": 6, "shortest_Å": 2.68, "mean_Å": 2.95}}, "charge_e": 0.62, "volume_Å³": 14.3, "moment_μB": 0.0, "atoms_near": "N -1.57 -1.20 0.42; N -0.45 1.91 0.69; N 1.08 0.55 -2.34; Ta 2.10 -0.65 1.54; N 0.03 -1.91 -1.95; Ta 1.27 1.75 1.76; Ta -2.34 1.71 0.09; Ta 2.06 -1.78 -1.17; Al -0.94 -1.79 2.20; Ta -0.76 -2.96 -0.45; Ta 2.83 0.94 -1.36; N 3.54 -0.43 0.06; Ta -0.10 -0.70 -3.51"}, "moving_most_across_the_top": "N, 2.6 Å from the guest", "jump_Å": 2.86, "neighbours_left_behind": 5, "other_atoms_that_moved_over_1_Å": ["N 1.1"], "band": [[0.0, 0.0], [0.2, 0.22], [0.8, 0.16], [2.0, -0.03], [3.0, -0.35], [2.9, -0.28], [3.0, -0.6], [3.0, -0.73], [2.8, -0.21], [2.9, -0.37], [2.9, -0.29]], "band's_warnings": ["neb_end_point"], "moved_with_spin": false, "rise_in_the_cell's_pressure_from_start_to_top_GPa": 0.23, "estimated_change_at_a_relaxed_volume_eV": {"barrier": 0.01}}, "notes_on_the_results": {"doubts": ["Between its ends the band dips 0.4 eV below both, so the barrier isn't that of leaving the lowest state on the way."]}}], "run_times": ["r²SCAN relaxations and elastic bands in our DFT code, for a hop into a vacancy, 4 runs (111 atoms): 35 to 70 s each on one H200.", "searches for lower electronic states, and single points in r²SCAN, PBEsol and RPBE, in our DFT code, 7 runs (111 to 112 atoms): 40 to 117 s each on one H200.", "a search for paths on the learned potential PET-MAD-S 1.6, 4 runs (111 atoms): 496 to 696 s each on 4 vCPUs (AMD EPYC).", "r²SCAN relaxations and elastic bands in our DFT code, for a hop into a vacancy, 4 runs (111 atoms): 35 to 130 s each on one H100.", "searches for lower electronic states, and single points in r²SCAN, PBEsol and RPBE, in our DFT code, 8 runs (111 to 112 atoms): 40 to 150 s each on one H100.", "r²SCAN relaxations in our DFT code, of a guest on the host's site, 4 runs (112 atoms): 284 to 336 s each on 8 vCPUs (AMD EPYC 9755).", "r²SCAN relaxation of an element's crystal in our DFT code, 2 runs (1 to 4 atoms): 11 to 23 s each on 8 vCPUs (AMD EPYC).", "PBEsol relaxation of an element's crystal in our DFT code, 2 runs (1 to 4 atoms): 8 to 18 s each on 8 vCPUs (AMD EPYC).", "RPBE relaxation of an element's crystal in our DFT code, 2 runs (1 to 4 atoms): 9 to 18 s each on 8 vCPUs (AMD EPYC)."]}